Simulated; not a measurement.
{"formula": "HfS3", "space_group": "Cmcm", "property": "point defect", "of": {"defect": "F on S's site", "site": ["S", "4c", 0, 0.7239, 0.25]}, "method": {"name": "DD-RSH-CAM supercell at one k-point, with the atoms held where r²SCAN+rVV10 left them after a search in PBEsol, and corrected for its size", "program": "VASP 6.6.1, with our DFT code for the band gap and the permittivities, and pydefect 0.10.1 for the correction", "known_error": "Seventeen donors' levels were 0.19 eV from measured ones on average, but the six deeper than 0.1 eV were 0.4 off and the worst 1.7."}, "notes": ["Charges from +1 to −1 were calculated, in a supercell of 48 atoms whose images lie 10.1 Å apart. There, at one mean-value k-point, away from Γ, VASP relaxed twelve defect structures with PBEsol, and then, with r²SCAN+rVV10, the best at each charge that the defect held. A relaxation stops, often at its first step in the second functional, once it is predicted to gain under 4 meV more in the first or 8 meV in the second, and that gain is counted. One that runs out of steps may have up to 50 meV left. The size correction (after Kumagai and Oba) uses a static permittivity of 5.5 to 14.3 by axis. Of two sites it is on the one that is lowest at a charge of +1, by 0.68 eV in PBEsol. Its other charges were started only there, and on another site its levels may differ.", "VASP then ran DD-RSH-CAM on three of the defect's structures and on the perfect cell, with the atoms held. Those are the states that were stable in r²SCAN or might become so, and the hybrid hasn't tested any other charge. The valence-band top is the perfect cell's highest level, moved by r²SCAN's step from its k-point to the true top, and the gap of 2.1 eV is DD-RSH-CAM's by our DFT code. These values leave out spin–orbit coupling, which hardly changes the ground state's gap. DD-RSH-CAM's share of exact exchange falls from 100% at short range to 15% at long range, which is the inverse of the crystal's electronic permittivity, and is half way between at 0.4 Å. Where a band edge is made of d levels whose shell isn't full, DD-RSH-CAM's gap can be far too wide: by 1 to 3 eV in the monoxides from MnO to NiO (Liu et al., 2020, J. Phys.: Condens. Matter 32, 015502). In our tests it is 0.7 eV too wide in TiO₂, whose shell is empty, and in LiCoO₂, whose cobalt has no moment, it is 6.5 eV where HSE06 gives 4.2.", "Only the nearest neighbours are listed, so longer bonds may be left out.", "The remaining notes are on the crystal's structure and ground state.", "The gap in r²SCAN+rVV10 is typically 20 to 30% too narrow, by our tests."], "caution": "Some of these results are doubtful; see the notes after them.", "values": {"host_band_gap_eV": 2.1, "stable_charges": [1, -1], "transition_levels": [{"charges": "+1/-1", "above_valence_band_eV": 1.62, "below_conduction_band_eV": 0.48}]}, "structure": {"cell": {"a": 5.1, "b": 18.193, "c": 3.596}, "sites": [["Hf", "4c", 0, 0.1742, 0.25], ["S", "4c", 0, 0.7239, 0.25], ["S", "8g", 0.2042, 0.9111, 0.25]], "relaxed_in": "r²SCAN+rVV10", "starting_structure": "a calculated one from the Alexandria database"}, "ground_state": {"method": "r²SCAN+rVV10", "program": "our DFT code", "energy_above_hull_meV_per_atom": 8, "magnetic_order": "none"}, "notes_on_the_results": {"notes": ["As the Fermi level rises through the gap, the defect's charge goes from +1 to −1. (+1/−1) lies 1.62 eV above the valence-band top and 0.48 eV below the conduction-band bottom. It takes more than one electron at once (negative U), and there the charge 0 lies 0.37 eV higher by a hydrogen-like estimate.", "Counting from the valence-band top, the study from r²SCAN+rVV10's energies, in HSE06's gap of 1.8 eV, has (+1/−1) at 1.24 eV. That puts (+1/−1) 0.56 eV below HSE06's conduction-band bottom.", "At a charge of +1, it has 2 Hf at 2.20 Å, where S had 4 Hf at 2.58 to 2.71 Å (of which 2 Hf are now 3.09 Å away), and lies 0.5 Å off the site. At a charge of −1, it has 2 Hf at 2.16 Å, where S had 4 Hf at 2.58 to 2.71 Å (of which 2 Hf are now 3.18 Å away), and lies 0.6 Å off the site.", "At a charge of −1, DD-RSH-CAM leaves a force of 1.0 eV/Å, net of any in the perfect cell, on an atom, so that state might gain up to some tenths of an eV by relaxing.", "The remaining notes are on the crystal's structure and ground state.", "The crystal lies 8 meV per atom above another structure of this formula, one from the Materials Project in space group P2_1/m."]}, "run_times": {"this_property": ["Our DFT code, r²SCAN DFPT permittivity and Born charges with their ground state (8 atoms, 140 k-points, 480-point k-mesh for the density and further k-points of its own for the field's response): 40 s on 16 vCPUs (AMD EPYC).", "Our DFT code, RPA@r²SCAN dielectric matrix at one q-point with its ground state (8 atoms, 9 k-points, 696 empty bands, 150 eV screening cutoff): 13 s on 16 vCPUs (AMD EPYC).", "Our DFT code, DD-RSH-CAM single point (8 atoms, 96 k-points): 52 s on 16 vCPUs (AMD EPYC).", "Our DFT code, DD-RSH-CAM's screened stand-in single point with band energies (8 atoms, 96 k-points, bands at 1 k-point): 61 s on 16 vCPUs (AMD EPYC).", "Our DFT code, r²SCAN single point, 2 runs (8 atoms): 8 s (60 k-points) and 10 s (224 k-points) on 4 vCPUs (AMD EPYC).", "Our DFT code, r²SCAN single point with band energies, 2 runs (8 atoms, 60 k-points): 6 s (bands at 4 k-points) and 10 s (bands at 68 k-points) on 4 vCPUs (AMD EPYC).", "Our DFT code, HSE06 single point with band energies (8 atoms, 96 k-points, bands at 1 k-point): 47 s on 16 vCPUs (AMD EPYC).", "Our DFT code, r²SCAN single point with band energies (8 atoms, 140 k-points, bands at 4 k-points): 5 s on 4 vCPUs (AMD EPYC).", "Our DFT code, r²SCAN DFPT Γ-point phonons, permittivity and Born charges with their ground state (8 atoms, 140 k-points, 480-point k-mesh for the density and further k-points of its own for the field's response): 55 s on 16 vCPUs (AMD EPYC).", "pydefect, finite-size charge corrections, 13 runs: 2 to 3 s each on 4 vCPUs (AMD EPYC), summing to 35 s.", "Its runs, timed or not, include those on the perfect crystal, and the semilocal search for the defect's structures."]}}